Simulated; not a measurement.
{"guest": "Cu", "face": "NiSi(010)", "about": "Cu in place of Si, from the face inwards. That bears on whether it gathers at the face of a growing film of NiSi, or is buried in it. The face was cut from the crystal with a = 5.16, b = 3.36, c = 5.60 Å, with Ni and Si outermost.", "method": "Plane-wave PAW DFT in VASP 6.6.1, with its usual datasets at 450 eV. rev-vdW-DF2 made the structures, from the proposals of the learned potential PET-MAD. RPBE, BEEF-vdW and r²SCAN+rVV10 are single points on those, with all lengths scaled to each one's own lattice. The face is an ideal one, in a small cell with no other defect, and energies are electronic unless they say otherwise. The slab is Ni28Si28, 10.0 Å thick with its lowest 16 atoms held, in a cell of 0.58 nm² by 23.6 Å. Its k-mesh is 3×3 for structures and 5×5 for energies, which are extrapolated from a Gaussian smearing of 0.2 eV, and have a dipole correction. The slab's runs have no spin, and each state was tested for a magnet from one start in rev-vdW-DF2. Against rev-vdW-DF2's, lengths are +1.0% in RPBE, +0.5% in BEEF-vdW, -0.8% in r²SCAN+rVV10. The guest is counted from solid Cu, and the atom that it replaces from solid Si, which needn't be in equilibrium with this compound.", "search": "One Si atom was replaced in each of 4 of its planes. At each site, PET-MAD relaxed 32 starts up to 1.5 Å off the site, and DFT the lowest one or two that stayed within 2.4 Å of it and left the other atoms on theirs. Any structure in which whole planes of the film had slid was set aside, even if lower, since these values are for the unfaulted film. The guest may be lower between the atoms, on top of the face, or where a neighbour has filled the site, none of which is sought here, and nor is any barrier.", "known_errors": ["Our check against measurements, mostly quoted ones, had only lone atoms in pure metals, with no halogen and only two on a lattice site. It added the interstitials' zero-point energies. For the deepest H's energy against the enthalpy of solution in the bulk, in 14 cases (H), rev-vdW-DF2 was off by a mean 0.11 eV (24% of their mean size), and by 21% in the changes between them, which met our mark. The first figure is 42% in RPBE, 52% in BEEF-vdW and 23% in r²SCAN+rVV10. For the face's state against the deepest, beside the enthalpy of segregation, in 15 cases (C, S, Si and H), rev-vdW-DF2 was off by a mean 0.29 eV (23% of their mean size), and by 56% in the changes between them, which missed our mark. The first figure is 25% in RPBE, 25% in BEEF-vdW and 30% in r²SCAN+rVV10. Those on a lattice site were off by 0.70 eV (50%) and 0.75 eV (79%), against measurements that we had marked beforehand as weak.", "In random samples, the differences between a case's states and tops moved by a mean 0.01 eV (1% of their mean size) and at most 0.10 eV, in 174 cases, with two more k-points each way in rev-vdW-DF2. Lone atoms' formation energies then moved by a mean 0.01 eV (1% of their mean size) and at most 0.14 eV, in 171 cases. The Bader charges' grid wasn't tested.", "Our DFT code, a second code with its own datasets, differed on the energies between states and tops by a mean 0.02 eV (1% of their mean size) and at most 0.14 eV, in 122 cases, and in r²SCAN+rVV10 by a mean 0.02 eV (1% of their mean size) and at most 0.15 eV, in 122 cases. It didn't repeat the formation energies.", "On lattice sites, a larger slab moved those differences in rev-vdW-DF2 by a mean 0.11 eV (13% of their mean size) and at most 0.53 eV, in 18 cases, and the formation energies by a mean 0.09 eV (5% of their mean size) and at most 0.59 eV, in 20 cases.", "Between the atoms, a larger slab moved those differences in rev-vdW-DF2 by a mean 0.08 eV (4% of their mean size) and at most 0.37 eV, in 9 cases, and the formation energies by a mean 0.05 eV (4% of their mean size) and at most 0.20 eV, in 9 cases.", "With three times the starts, on the same potential, 1 of 119 states and 1 of 15 tops were new or over 0.05 eV lower."], "sites": [{"site_under_the_outermost_atoms_Å": 0.0, "the_guest_lies": "in the site", "formation_energy_eV": {"rev-vdW-DF2": 0.93, "RPBE": 0.75, "BEEF-vdW": 0.69, "r²SCAN+rVV10": 1.02, "range": "0.33 eV, 39% of their mean size", "signs": "agree"}, "energy_over_that_at_5.0_Å_eV": {"rev-vdW-DF2": -0.32, "RPBE": -0.44, "BEEF-vdW": -0.48, "r²SCAN+rVV10": -0.29, "range": "0.19 eV, 50% of their mean size", "signs": "agree"}, "in_rev-vdW-DF2": {"move_off_the_site_Å": 0.2, "height_over_the_clean_face's_outermost_atoms_Å": 0.1, "nearest_neighbours_Å": {"Ni": [2.44, 2.47, 2.51, 2.54], "Si": [2.53]}, "bader_charge_e": 0.04, "largest_move_of_a_film_atom_Å": 0.18, "it_and_its_neighbours_Å": "Cu 0.00 0.00 0.10; Ni 1.55 -0.14 -1.77; Ni -2.46 -0.19 -0.09; Ni -0.78 -1.55 -1.71; Si 0.42 1.88 -1.54; Ni -1.22 2.22 -0.09"}}, {"site_under_the_outermost_atoms_Å": 1.6, "the_guest_lies": "in the site", "formation_energy_eV": {"rev-vdW-DF2": 1.3, "RPBE": 1.15, "BEEF-vdW": 1.13, "r²SCAN+rVV10": 1.35, "range": "0.22 eV, 18% of their mean size", "signs": "agree"}, "energy_over_that_at_5.0_Å_eV": {"rev-vdW-DF2": 0.04, "RPBE": -0.03, "BEEF-vdW": -0.05, "r²SCAN+rVV10": 0.04, "range": "0.09 eV, of values near zero", "signs": "differ"}, "in_rev-vdW-DF2": {"move_off_the_site_Å": 0.32, "height_over_the_clean_face's_outermost_atoms_Å": -1.54, "nearest_neighbours_Å": {"Si": [2.35, 2.69, 2.71], "Ni": [2.37, 2.42, 2.51, 2.51, 2.59, 2.65]}, "bader_charge_e": -0.01, "largest_move_of_a_film_atom_Å": 0.65, "it_and_its_neighbours_Å": "Cu 0.00 0.00 -1.54; Si -1.79 -0.67 -0.18; Ni 1.31 1.25 -0.01; Ni 0.07 -1.45 -3.48; Ni 1.34 1.04 -3.39; Ni -0.19 2.50 -1.67; Ni 0.20 -1.96 0.15; Ni -2.44 1.05 -1.52; Si -2.06 -0.47 -3.22; Si 2.13 -0.90 -0.12"}}, {"site_under_the_outermost_atoms_Å": 3.3, "the_guest_lies": "in the site", "formation_energy_eV": {"rev-vdW-DF2": 1.17, "RPBE": 1.08, "BEEF-vdW": 1.08, "r²SCAN+rVV10": 1.21, "range": "0.13 eV, 11% of their mean size", "signs": "agree"}, "energy_over_that_at_5.0_Å_eV": {"rev-vdW-DF2": -0.08, "RPBE": -0.1, "BEEF-vdW": -0.1, "r²SCAN+rVV10": -0.1, "range": "0.02 eV, of values near zero", "signs": "agree"}, "in_rev-vdW-DF2": {"move_off_the_site_Å": 0.08, "height_over_the_clean_face's_outermost_atoms_Å": -3.25, "nearest_neighbours_Å": {"Ni": [2.41, 2.43, 2.46, 2.48, 2.51, 2.53], "Si": [2.51, 2.58]}, "bader_charge_e": 0.03, "largest_move_of_a_film_atom_Å": 0.21, "it_and_its_neighbours_Å": "Cu 0.00 0.00 -3.25; Ni -2.39 -0.24 -3.36; Ni 1.68 -0.12 -1.50; Ni 1.61 -0.13 -5.10; Ni -0.75 -1.65 -1.55; Si 0.52 1.94 -1.75; Ni -0.73 -1.59 -5.06; Ni -1.12 2.26 -3.35; Si 0.50 1.91 -4.92"}}, {"site_under_the_outermost_atoms_Å": 5.0, "the_guest_lies": "in the site", "formation_energy_eV": {"rev-vdW-DF2": 1.25, "RPBE": 1.18, "BEEF-vdW": 1.18, "r²SCAN+rVV10": 1.31, "range": "0.13 eV, 11% of their mean size", "signs": "agree"}, "in_rev-vdW-DF2": {"move_off_the_site_Å": 0.05, "height_over_the_clean_face's_outermost_atoms_Å": -4.97, "nearest_neighbours_Å": {"Ni": [2.4, 2.41, 2.42, 2.47, 2.47, 2.48], "Si": [2.52, 2.57]}, "bader_charge_e": 0.02, "largest_move_of_a_film_atom_Å": 0.15, "it_and_its_neighbours_Å": "Cu 0.00 0.00 -4.97; Ni 0.06 2.40 -5.00; Ni 0.31 -1.62 -6.72; Ni 0.31 -1.65 -3.23; Ni -2.30 0.90 -5.00; Ni 1.57 0.85 -3.26; Ni 1.56 0.84 -6.70; Si -1.84 -0.68 -3.38; Si -1.84 -0.68 -6.62"}}], "run_times": ["rev-vdW-DF2 single points on a crystal at several volumes in VASP, 3 runs (1 to 8 atoms): 395 to 1,259 s each on 16 vCPUs (AMD EPYC).", "RPBE single points on a crystal at several volumes in VASP, 3 runs (1 to 8 atoms): 23 to 200 s each on 16 vCPUs (AMD EPYC).", "BEEF-vdW single points on a crystal at several volumes in VASP, 3 runs (1 to 8 atoms): 333 to 592 s each on 16 vCPUs (AMD EPYC).", "r²SCAN+rVV10 single points on a crystal at several volumes in VASP, 3 runs (1 to 8 atoms): 81 to 719 s each on 16 vCPUs (AMD EPYC).", "a search with the learned potential PET-MAD, 5 runs (56 atoms): 50 to 65 s each on 16 vCPUs (AMD EPYC).", "rev-vdW-DF2 relaxation of a slab in VASP, with the learned potential PET-MAD choosing the steps, 6 runs (56 atoms): 352 to 600 s each on 16 vCPUs (AMD EPYC, Intel Xeon).", "rev-vdW-DF2 single point on a slab in VASP, with Bader's charges by critic2, 5 runs (56 atoms): 396 to 602 s each on 16 vCPUs (AMD EPYC, Intel Xeon).", "RPBE, BEEF-vdW and r²SCAN+rVV10 single points on a slab in VASP, 5 runs (56 atoms): 1,999 to 3,072 s each on 16 vCPUs (AMD EPYC, Intel Xeon).", "rev-vdW-DF2 test for spin in VASP, 5 runs (56 atoms): 1,442 to 6,751 s each on 16 vCPUs (AMD EPYC)."]}